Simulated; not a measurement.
{"step": "CH3CH(CH3)CH3* → CH3CH(CH2)CH3* + H*", "abbreviations": {"CH3CH(CH2)CH3": "isobutyl, C4H9"}, "face": "γ-TiAl(110)", "about": "Part of a network of reactions for the thermal atomic layer deposition of TiAl on itself. The slab was cut from the crystal at rev-vdW-DF2's lattice (a = 2.808, c = 4.064 Å), and is 8.4 Å thick, with its lowest 57% of atoms held and Al outermost. Its indices are those of the usual four-atom cell, whose a is √2 times that one. In rev-vdW-DF2 it had the lowest surface energy, by only 1 to 3%, of 8 endings of 5 low-index faces that aren't polar, each in its smallest cell, at chemical potentials midway between those of the film's equilibria with its two neighbouring solids. In rev-vdW-DF2's tests of this slab with Cl, CO and an adatom, a finer k-mesh than the energies' moved an energy of adsorption by up to 0.02 eV (1.3%), a wider cell (where the site was the same) by 0.02 eV (1.4%), and more held layers by 0.09 eV (6.0%), where the percentages are of those energies' mean size. The film is taken to be this form of the crystal, though it may grow in another, or be amorphous. The clean slab has no moment in rev-vdW-DF2, but r²SCAN+rVV10 has a magnetic state that is 5 meV an atom lower, which isn't used.", "method": "Plane-wave PAW DFT in our DFT code. rev-vdW-DF2 made the structures and vibrations, from starts that learned potentials proposed, and r²SCAN+rVV10, optB88-vdW and RPBE are single points on those structures. optB88-vdW is close kin to rev-vdW-DF2, so their agreement shows little, and RPBE has no dispersion, so it binds large fragments too weakly. A star marks what is adsorbed. Each fragment is alone in its cell on a clean face, where a film that grows is crowded and rough. Energies are electronic, with no zero-point energy unless they say so. The slab is Al48Ti36, with its lowest 48 atoms held, in a cell of 1.37 nm² by 27.5 Å, with a dipole correction. Its k-mesh is 2×2 shifted for structures and 3×3 for energies, which are extrapolated from a Gaussian smearing of 0.2 eV. Each energy had a search for lower electronic states. rev-vdW-DF2's also tested for a magnet, and the other methods have spin only where it found one. Wavenumbers are with the slab held still, so by the reduced mass the stretch of a bond to one of its atoms is too low, by up to about half where that atom is much the lighter. Reactants and products are each at their lowest found, and apart, from runs that aren't among those timed here. Free molecules and solids were relaxed in rev-vdW-DF2 too, in cells and meshes of their own, and each method has one cutoff for them and the slab. Atoms count as bonded within 1.22 times the sum of their covalent radii plus 0.1 Å, and hollows of different stacking aren't told apart.", "search": "The learned potential PET-MAD began 18 scans and 40 guesses with the bonds half made, and refined the lowest, which it also tried at 24 other places. Another learned potential climbed from 32 copies of the lowest tops. DFT tried 3 of the lowest paths, and a lower one may exist. Moves between sites and conformers are taken to be faster than the step. One calculator jumped between all these structures, which is the likely cause of any warning on its trajectory's energy.", "known_errors": ["Against 15 barriers of small molecules on Ru, Rh, Ir and NiAl, derived from measurements (three are those of functionals that match molecular beams, one of them RPBE), the mean absolute error was 0.41 eV (46% of the mean size) in rev-vdW-DF2, 0.50 (55%) in r²SCAN+rVV10, 0.35 (39%) in optB88-vdW and 0.16 (18%) in RPBE. On average rev-vdW-DF2 put the 7 from the gas 0.56 eV (77%) too low, the 5 splittings on the surface 0.29 eV (31%) too low and the 3 recombinations 0.28 eV (22%) too high. In rev-vdW-DF2, 29 differences between them of over 0.2 eV (0.87 on average) were 58% off, and 86% had the right sign. So rev-vdW-DF2 missed our pass mark (0.2 eV and 25%, with differences under 50% off and 85% right in sign). RPBE met it. Trends between faces are barely tested. No measured case had a halogen, a precursor or a large ligand, or was on Mo or a silicide.", "A random 162 steps were searched again on PET-MAD alone, about three times as hard and from another seed. In rev-vdW-DF2 its top was over 0.1 eV lower (about 14% of a typical barrier) in 24, and that much higher in 11. Only 10 of the lower ones were converged saddles that lead to the products, and those were at most 0.5 eV lower.", "As a test of the program alone, VASP made r²SCAN+rVV10 single points on the same structures for 1099 steps of smaller fragments without spin. Its barriers differed from our DFT code's by a mean 0.004 eV (0.6% of their mean size), and by at most 0.03."], "outcome": "The top is a saddle that was converged on DFT's forces, with a negative curvature along its mode. DFT relaxations from its two sides gave the structures before and after it. Those could stop at 0.05 eV/Å, so either may be a shelf and no true minimum.", "top_above_the_reactants_eV": {"rev-vdW-DF2": 1.55, "r²SCAN+rVV10": 1.58, "optB88-vdW": 1.62, "RPBE": 1.82, "range": "0.27 eV, 16% of their mean size (0.07 eV without RPBE)"}, "top_above_the_free_molecule_eV": {"rev-vdW-DF2": 1.22, "r²SCAN+rVV10": 1.27, "optB88-vdW": 1.21, "RPBE": 1.97, "range": "0.76 eV, 54% of their mean size (0.06 eV without RPBE)", "signs": "agree"}, "reaction_energy_eV": {"rev-vdW-DF2": 0.22, "r²SCAN+rVV10": 0.24, "optB88-vdW": 0.22, "RPBE": 0.43, "range": "0.21 eV, 76% of their mean size (0.02 eV without RPBE)", "signs": "agree"}, "rates": {"about": "By transition-state theory, at kT/h over the highest in free energy of the top and the two sides, with no tunnelling, diffusion or count of equivalent paths. Where two fragments meet, a constant is per site, and is to be multiplied by both coverages. The adsorbate's atoms vibrate harmonically on a rigid slab, with imaginary modes and those under 50 cm⁻¹ raised to that, which understates the entropy of what is loosely bound.", "°C": [200, 300, 400], "forward": {"rev-vdW-DF2_zero_point_change_to_the_top_eV": -0.18, "rev-vdW-DF2_prefactor_over_the_top_at_300_°C_per_s": "5.6e+11", "log10_rate_constant_per_s": {"rev-vdW-DF2": [-2.8, -0.2, 1.6], "r²SCAN+rVV10": [-3.2, -0.6, 1.3], "optB88-vdW": [-3.6, -0.9, 1.1], "RPBE": [-5.7, -2.6, -0.5], "range": [2.9, 2.4, 2.1], "range_without_RPBE": [0.8, 0.7, 0.5]}}, "backward": {"rev-vdW-DF2_zero_point_change_to_the_top_eV": -0.04, "rev-vdW-DF2_prefactor_over_the_top_at_300_°C_per_s": "1.1e+13", "log10_rate_constant_per_s": {"rev-vdW-DF2": [-0.7, 1.7, 3.5], "r²SCAN+rVV10": [-0.9, 1.6, 3.3], "optB88-vdW": [-1.5, 1.1, 2.9], "RPBE": [-1.4, 1.2, 3.0], "range": [0.8, 0.6, 0.6], "range_without_RPBE": [0.8, 0.6, 0.6]}}, "from_the_gas": {"about": "Of an ideal gas that is trapped at every collision, and then either leaves or takes this step, on 15 sites a nm².", "collisions_per_site_and_s_at_10_Pa": [11000.0, 9600.0, 8900.0], "log10_chance_per_collision": {"rev-vdW-DF2": [-14.8, -12.7, -11.1], "r²SCAN+rVV10": [-15.3, -13.1, -11.5], "optB88-vdW": [-14.8, -12.6, -11.1], "RPBE": [-22.8, -19.2, -16.7], "range": [8.0, 6.6, 5.6], "range_without_RPBE": [0.5, 0.5, 0.4]}}}, "in_rev-vdW-DF2": {"apart": {"CH3CH(CH3)CH3*": "no bond to the slab", "CH3CH(CH2)CH3*": "C to 1 Al", "H*": "H to 1 Al and 2 Ti"}, "along_the_path": {"before": {"eV_against_the_top_on_the_structures_mesh": -1.53, "parting_C1–H2_Å": 1.1, "bonded": "no bond to the slab"}, "top": {"eV_against_the_top_on_the_structures_mesh": 0.0, "parting_C1–H2_Å": 1.55, "bonded": "C to 1 Al; H to 1 Al"}, "after": {"eV_against_the_top_on_the_structures_mesh": -1.56, "parting_C1–H2_Å": 2.88, "bonded": "C to 1 Al; H to 1 Al and 2 Ti"}}, "at_the_top": {"bonds_to_the_slab_Å": {"C1–Al(s)": [2.25], "H2–Al(s)": [1.77]}, "own_bonds_Å": {"C1–C5": 1.53, "C5–C7": 1.53, "C5–C11": 1.53}, "bader_charge_e": -0.76, "bader_charges_e": {"C1": -0.42, "C5": 0.07, "C7": 0.03, "C11": 0.02}, "work_function_eV": {"clean": 4.29, "with_it": 4.07}, "largest_move_of_a_slab_atom_Å": 0.19, "wavenumbers_cm-1": "1346i 26 42 55 105 135 200 233 279 365 377 484 618 769 819 892 938 940 964 1054 1111 1154 1168 1290 1302 1321 1345 1366 1410 1428 1435 1445 1451 2826 2869 2911 2922 2964 2969 2988 2994 3000", "structure_Å": "C1 0.00 0.00 2.10; H2 0.59 0.13 0.68; H3 -1.00 -0.29 2.48; H4 0.63 -0.90 2.21; C5 0.55 1.23 2.83; H6 1.06 1.87 2.08; C7 1.60 0.83 3.87; H8 2.43 0.29 3.41; H9 2.00 1.73 4.37; H10 1.16 0.18 4.64; C11 -0.58 2.05 3.46; H12 -0.19 2.99 3.89; H13 -1.35 2.32 2.72; H14 -1.07 1.48 4.26; Al(s) -1.10 0.19 0.15"}}, "notes": ["In RPBE the reactant lies above the free molecule at this structure, so that method's rates here mean little.", "No barrier was sought between the gas and its adsorbed state."], "notes_on_the_results": {"doubts": ["The minimum just after the top lies 0.22 eV below the products apart, so the way back from there is that much higher."]}, "run_times": ["a search for a fragment's poses with the learned potential PET-MAD (98 atoms): 537 s on 16 vCPUs (AMD EPYC).", "a search for a step's saddles with the learned potential PET-MAD (98 atoms): 1,432 s on 16 vCPUs (AMD EPYC).", "rev-vdW-DF2 search for a saddle and its ends in our DFT code, with the learned potential PET-MAD choosing the steps (98 atoms): 1,011 s on 16 vCPUs (AMD EPYC).", "rev-vdW-DF2 relaxation of a slab in our DFT code (84 atoms): 24 s on 16 vCPUs (AMD EPYC).", "rev-vdW-DF2 single point on a slab in our DFT code, with a search for lower electronic states, 3 runs (84 to 98 atoms): 22 to 367 s each on 16 vCPUs (AMD EPYC).", "r²SCAN+rVV10 single point on a slab in our DFT code, with a search for lower electronic states, 2 runs (84 to 98 atoms): 122 to 228 s each on 16 vCPUs (AMD EPYC, Intel Xeon).", "optB88-vdW single point on a slab in our DFT code, with a search for lower electronic states, 2 runs (84 to 98 atoms): 37 to 106 s each on 16 vCPUs (AMD EPYC, Intel Xeon).", "RPBE single point on a slab in our DFT code, with a search for lower electronic states, 2 runs (84 to 98 atoms): 27 to 42 s each on 16 vCPUs (AMD EPYC).", "searches for saddles and their ends with a learned potential, and not DFT (98 atoms): 25 s on one shared H100.", "rev-vdW-DF2 force constants of an adsorbate by finite differences in our DFT code, 3 runs (98 atoms): 444 to 1,410 s each on 16 vCPUs (AMD EPYC, Intel Xeon)."]}